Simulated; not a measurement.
{"formula": "MgPt2Sn2", "space_group": "C2/m", "property": "plasma frequency and Fermi velocity", "method": {"name": "r²SCAN", "program": "The DFT code and BoltzTraP2 26.3.1", "known_error": "In our tests on 28 metals, its plasma frequencies missed the measured ones by 13% in the median and were mostly too high, most of all in the magnets Fe and FeSn, at 1.7 and 2.6 times the measured."}, "notes": ["BoltzTraP2 interpolated the bands from 553 irreducible k-points. The sums over the Fermi surface are at 300 K, without spin–orbit coupling. The plasma frequency is Drude's, unscreened. All electrons are taken to have one mean free path λ, which isn't calculated. Correlations that make electrons heavier are left out."], "values": {"plasma_frequency_eV": 4.9, "rms_fermi_velocity_1e5_m_per_s": 8.93, "resistivity_times_mean_free_path_1e-16_ohm_m2": 18.8, "lowest_plasma_frequency_eV": 3.62, "highest_plasma_frequency_eV": 6.12, "resistivity_times_mean_free_path_along_best_axis_1e-16_ohm_m2": 12.6, "resistivity_times_mean_free_path_along_worst_axis_1e-16_ohm_m2": 32.4}, "structure": {"cell": {"a": 6.43, "b": 7.222, "c": 4.96, "beta": 107.49}, "sites": [["Mg", "2a", 0, 0, 0], ["Pt", "4h", 0, 0.1915, 0.5], ["Sn", "4i", 0.37, 0, 0.7078]], "relaxed_in": "r²SCAN", "starting_structure": "a guess, made by putting other elements into a known structure and scaling its cell"}, "ground_state": {"method": "r²SCAN", "program": "dft", "energy_above_hull_meV_per_atom": 232, "magnetic_order": "none"}, "notes_on_the_results": {"notes": ["The plasma frequency is 6.12 eV at 5° from [101], 4.62 along b and 3.62 at 21° from [10−1], with a root mean square of 4.90. On their own k-mesh, these sums have 0.25 states per eV and atom at the Fermi level.", "The resistivity times λ is 12.6 × 10⁻¹⁶ Ω m² at 19° from the normal to the bc plane, 20.4 along b and 32.4 at 19° from c, with a harmonic mean of 18.8.", "The remaining notes are on the crystal's structure and ground state.", "Another structure of this formula, one from Alexandria in space group Pmmn, lies 180 meV per atom below the crystal."]}, "run_times": {"this_property": ["r²SCAN single point with band energies (5 atoms, 378 k-points, bands at 222 k-points): 33 s on 4 vCPUs (Intel Xeon).", "r²SCAN single point with band energies, 2 runs (5 atoms, 378 k-points): 7 s (bands at 553 k-points) and 12 s (bands at 320 k-points) on 16 vCPUs.", "BoltzTraP2, band interpolation and Boltzmann transport, 2 runs (5 atoms, 4 bands): 9 s (222 irreducible k-points) and 10 s (553 irreducible k-points) on 4 vCPUs (AMD EPYC).", "Together these used 8.5 vCPU-minutes."]}}